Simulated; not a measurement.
{"formula": "Rb2MgI2Cl2", "space_group": "I4/mmm", "property": "band gap", "method": {"name": "HSE06, without phonons or spin–orbit coupling, but for the values that name the coupling", "program": "dft"}, "notes": ["The change that spin–orbit coupling makes to the gap is from HSE06 made self-consistent with it."], "values": {"band_gap_eV": 4.65, "gap_type": "direct", "valence_top_at": "Γ", "conduction_bottom_at": "Γ", "least_direct_gap_eV": 4.65, "band_gap_with_spin_orbit_eV": 4.31, "least_direct_gap_with_spin_orbit_eV": 4.31}, "structure": {"cell": {"a": 5.091, "c": 17.824}, "sites": [["Rb", "4e", 0, 0, 0.3701], ["Mg", "2a", 0, 0, 0], ["I", "4e", 0, 0, 0.1637], ["Cl", "4c", 0, 0.5, 0]], "relaxed_in": "r²SCAN+rVV10", "starting_structure": "a calculated one from the Alexandria database"}, "ground_state": {"method": "r²SCAN+rVV10", "program": "dft", "energy_above_hull_meV_per_atom": 0, "band_gap_eV": 4.25, "band_gap_with_spin_orbit_eV": 3.94, "magnetic_order": "none"}, "notes_on_the_results": {"on_the_method": {"known_error": "In our tests on ten ionic halides to which it gave 4 to 6 eV, HSE06 was 1.1 to 2.6 eV narrower than the measured band gap."}}, "run_times": {"this_property": ["HSE06 single point with band energies (7 atoms, 32 k-points, bands at 2 k-points): 10 s on 16 vCPUs (Intel Xeon).", "HSE06 single point (7 atoms, 25 k-points): 6 s on 16 vCPUs (Intel Xeon).", "HSE06+SOC single point (7 atoms, 25 k-points): 32 s on 16 vCPUs (Intel Xeon).", "Together these used 13 vCPU-minutes."]}}